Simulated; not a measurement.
{"formula": "Mn3Ti3Sn2O16", "space_group": "Cm", "property": "electric field gradients and quadrupole couplings", "method": {"name": "r²SCAN+U (U = 1.7 eV on Mn and 1.4 eV on Ti)", "program": "dft", "known_error": "In our tests on 74 crystals, none a known magnet or with a U, 83 quadrupole couplings lay typically 10% from the measured ones, but small ones can be far off, and in four salts with nearly degenerate d orbitals Fe's Mössbauer splittings were mostly 1.6 to 3 times too large."}, "notes": ["The gradients are for atoms at rest. Vzz is the tensor's principal value of largest size. A coupling is the size of eQVzz/h, for the isotope's tabulated quadrupole moment Q (Stone, IAEA, INDC(NDS)-0833, 2021). A site's number counts its element's sites in the structure's order.", "Spin–orbit coupling is left out, which can move the gradients at and beside Sn. In our tests it moved some heavy elements' by next to nothing, and Bi's in Bi₂Se₃ by over half.", "The gradients are those of the magnetic state, whose order, uneven filling of the orbitals or slight distortion can give a site a gradient or an asymmetry that the structure's symmetry forbids. Where it makes a site's atoms differ, the largest is given. An NQR line leaves out the hyperfine field of that order, which would split it.", "The remaining notes are on the crystal's structure and ground state.", "In our tests on oxides, the gap in r²SCAN with a U missed measured ones by 0.5 eV on average, and was about as often too wide as too narrow.", "r²SCAN+U can choose the wrong magnetic order, or give one to a crystal that really has none."], "caution": "Some of these results are doubtful; see the notes after them.", "values": {"sites": {"Mn1": {"Vzz_1e21_V_per_m2": -0.55, "asymmetry": 0.7, "Vzz_axis": "at 48° to its shortest bond (to O)", "isotope": "55Mn", "quadrupole_coupling_size_MHz": 4.36, "highest_NQR_line_MHz": 1.21}, "Mn2": {"Vzz_1e21_V_per_m2": 2.09, "asymmetry": 0.55, "Vzz_axis": "at 88° to its shortest bond (to O)", "isotope": "55Mn", "quadrupole_coupling_size_MHz": 16.7, "highest_NQR_line_MHz": 4.75}, "Ti1": {"Vzz_1e21_V_per_m2": 4.38, "asymmetry": 0.84, "isotope": "49Ti", "quadrupole_coupling_size_MHz": 26.1, "highest_NQR_line_MHz": 5.18}, "Ti2": {"Vzz_1e21_V_per_m2": 3.7, "asymmetry": 0.86, "isotope": "49Ti", "quadrupole_coupling_size_MHz": 22.1, "highest_NQR_line_MHz": 4.36}, "Sn1": {"Vzz_1e21_V_per_m2": -5.94, "asymmetry": 0.04}, "Sn2": {"Vzz_1e21_V_per_m2": -5.72, "asymmetry": 0.36}, "O1": {"Vzz_1e21_V_per_m2": -10.8, "asymmetry": 0.27, "isotope": "17O", "quadrupole_coupling_size_MHz": 6.67, "highest_NQR_line_MHz": 1.97}, "O2": {"Vzz_1e21_V_per_m2": -5.77, "asymmetry": 0.63, "isotope": "17O", "quadrupole_coupling_size_MHz": 3.57, "highest_NQR_line_MHz": 1.0}, "O3": {"Vzz_1e21_V_per_m2": 5.17, "asymmetry": 0.02, "isotope": "17O", "quadrupole_coupling_size_MHz": 3.2, "highest_NQR_line_MHz": 0.961}, "O4": {"Vzz_1e21_V_per_m2": 6.07, "asymmetry": 0.64, "isotope": "17O", "quadrupole_coupling_size_MHz": 3.75, "highest_NQR_line_MHz": 1.05}, "O5": {"Vzz_1e21_V_per_m2": -6.82, "asymmetry": 0.5, "isotope": "17O", "quadrupole_coupling_size_MHz": 4.22, "highest_NQR_line_MHz": 1.21}, "O6": {"Vzz_1e21_V_per_m2": -7.46, "asymmetry": 0.06, "isotope": "17O", "quadrupole_coupling_size_MHz": 4.62, "highest_NQR_line_MHz": 1.38}, "O7": {"Vzz_1e21_V_per_m2": 3.48, "asymmetry": 0.84, "isotope": "17O", "quadrupole_coupling_size_MHz": 2.15, "highest_NQR_line_MHz": 0.584}, "O8": {"Vzz_1e21_V_per_m2": 6.19, "asymmetry": 0.41, "isotope": "17O", "quadrupole_coupling_size_MHz": 3.83, "highest_NQR_line_MHz": 1.12}, "O9": {"Vzz_1e21_V_per_m2": -7.32, "asymmetry": 0.97, "isotope": "17O", "quadrupole_coupling_size_MHz": 4.53, "highest_NQR_line_MHz": 1.2}, "O10": {"Vzz_1e21_V_per_m2": 7.36, "asymmetry": 1.0, "isotope": "17O", "quadrupole_coupling_size_MHz": 4.56, "highest_NQR_line_MHz": 1.21}, "O11": {"Vzz_1e21_V_per_m2": 7.35, "asymmetry": 0.86, "isotope": "17O", "quadrupole_coupling_size_MHz": 4.55, "highest_NQR_line_MHz": 1.23}, "O12": {"Vzz_1e21_V_per_m2": 7.16, "asymmetry": 0.84, "isotope": "17O", "quadrupole_coupling_size_MHz": 4.43, "highest_NQR_line_MHz": 1.2}}}, "structure": {"cell": {"a": 10.101, "b": 5.834, "c": 9.359, "beta": 91.56}, "sites": [["Mn", "2a", 0, 0, 0], ["Mn", "4b", 0.0861, 0.2535, 0.5], ["Ti", "2a", 0.3341, 0, 0.4971], ["Ti", "4b", 0.2508, 0.2511, 0.9976], ["Sn", "2a", 0.5073, 0, 0.2218], ["Sn", "2a", 0.844, 0, 0.7184], ["O", "2a", 0.0142, 0, 0.6053], ["O", "2a", 0.1648, 0, 0.4002], ["O", "2a", 0.164, 0, 0.8996], ["O", "2a", 0.3383, 0, 0.1037], ["O", "2a", 0.5117, 0, 0.6038], ["O", "2a", 0.653, 0, 0.3874], ["O", "2a", 0.6934, 0, 0.8743], ["O", "2a", 0.8428, 0, 0.1055], ["O", "4b", 0.0913, 0.2453, 0.1071], ["O", "4b", 0.2555, 0.2441, 0.6056], ["O", "4b", 0.4157, 0.2826, 0.8812], ["O", "4b", 0.4349, 0.2224, 0.38]], "relaxed_in": "r²SCAN+U (U = 1.7 eV on Mn and 1.4 eV on Ti)", "starting_structure": "a calculated one from the Alexandria database"}, "ground_state": {"method": "r²SCAN+U", "program": "dft", "energy_above_hull_meV_per_atom": 116, "magnetic_order": "antiferromagnetic"}, "notes_on_the_results": {"notes": ["By Löwdin's projections, Mn1's d orbitals hold 4.98 electrons, and dxy + dx²−y² − (dxz + dyz)/2 − dz² is 0.00, with z along the axis of Vzz; Mn2's d orbitals hold 4.96 electrons, and dxy + dx²−y² − (dxz + dyz)/2 − dz² is +0.01, with z along the axis of Vzz. These counts move charge from anions to cations, so they compare only between sites with like neighbours, and to about 0.03 electron. A positive imbalance makes Vzz more positive, but uneven p orbitals, which aren't counted, often outweigh it.", "Where the asymmetry is near 1, Vzz's sign and axis say little."]}, "run_times": {"this_property": ["r²SCAN+U single point with electric field gradients (48 atoms, 72 k-points, spin-polarised): 2.9 min on 16 vCPUs (AMD EPYC).", "r²SCAN+U single point (48 atoms, 72 k-points, spin-polarised): 2.8 min on 16 vCPUs (AMD EPYC).", "Together these used 90 vCPU-minutes."]}}